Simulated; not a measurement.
{"formula": "Sr4TlSn3", "space_group": "Pmm2", "property": "optical response and colour of a metal", "method": {"name": "r²SCAN", "program": "dft", "known_error": "In our tests on 21 metals, its reflectance near 633 nm missed the measured one by 4 percentage points in the median, but by 19 to 28 in copper, TiN and AuAl₂, and in an earlier test by 38 in VN."}, "notes": ["The spectrum is that of independent particles, without local fields or spin–orbit coupling. The free electrons' damping isn't calculated, but taken as 0.1 eV. The transitions between bands are smeared by 0.1 eV, and their lifetimes, which would smooth peaks and dips, are left out.", "A reflectance is a flat surface's at normal incidence, and the colour is that of its mirror reflection in daylight. They and ε are means over polarisations. The film is free-standing and has that mean ε, and the sunlight is AM1.5G. The sphere is far smaller than the wavelength, and a value for a range is a mean over photon energy.", "The lowest plasmon is taken as the first energy at which ε₁ rises through zero with an ε₂ under 2, or under 5 if that zero is sharp. The strongest peak of energy loss can lie far higher. Over 8 eV ε₁ often grazes zero, so the plasmon can be many eV wide, and another zero could have counted. Its energy hasn't been tested against measurement."], "values": {"unscreened_plasma_energy_of_free_electrons_eV": 2.17, "least_unscreened_plasma_energy_over_polarisations_eV": 0.67, "polarisation_of_plasmon_and_onset": "along b", "lowest_plasmon_eV": 10.67, "interband_onset_eV": null, "reflectance_percent": {"450 nm": 47, "550 nm": 49, "633 nm": 43, "650 nm": 42}, "permittivity_at_633_nm": {"ε1": 11, "ε2": 15}, "interband_ε2": {"0.5 eV": 7.6, "0.75 eV": 9.1, "1 eV": 7.4, "1.25 eV": 8.8, "1.5 eV": 10, "2 eV": 16, "3 eV": 9.9, "5 eV": 5.0}, "colour_CIELAB": {"L*": 75, "a*": -3, "b*": 1, "C*": 3}, "sunlight_absorbed_by_an_opaque_piece_percent": 57, "daylight_through_a_10_nm_film_percent": 24, "width_of_hyperbolic_range_eV": 0.45, "absorption_of_a_small_sphere_in_water_um2_per_um3": {"400 to 700 nm": 14, "700 to 1350 nm": 5.4}, "mean_interband_ε2_from_800_to_2500_nm": 8.4}, "structure": {"cell": {"a": 4.634, "b": 5.018, "c": 12.126}, "sites": [["Sr", "1a", 0, 0, 0], ["Sr", "1b", 0, 0.5, 0.4987], ["Sr", "1c", 0.5, 0, 0.2713], ["Sr", "1d", 0.5, 0.5, 0.7684], ["Tl", "1a", 0, 0, 0.7169], ["Sn", "1b", 0, 0.5, 0.2106], ["Sn", "1c", 0.5, 0, 0.5566], ["Sn", "1d", 0.5, 0.5, 0.0573]], "relaxed_in": "r²SCAN", "starting_structure": "a calculated one from the Alexandria database"}, "ground_state": {"method": "r²SCAN", "program": "dft", "energy_above_hull_meV_per_atom": 0, "magnetic_order": "none"}, "notes_on_the_results": {"notes": ["The free electrons' plasma energy is 2.17 eV (2.0 along a, 3.1 along b and 0.7 along c). The plasmon is given for light polarised along b, where the crystal conducts best. That polarisation's ε₁ first rises through zero at 1.05 eV, but with an ε₂ of 4.5 that is too damped to count as a plasmon. With such a loss a zero counts only if its width is under a fifth of its energy, and this one's width is 0.40 eV. The lowest zero that is sharp, or has little loss, is the plasmon at 10.67 eV.", "Up to 8 eV, the mean ε₂ of the transitions between bands has a local peak of 19 at 2.2 eV. For light polarised along b, the ε₂ of the transitions between bands is already over 1 at 0.3 eV, the lowest energy that is looked at, so no onset is given. A clear window, in which it stays under 1 just above the plasmon, is looked for only where the plasmon lies under 5 eV.", "At 633 nm, by axis, ε is 5.1 + 29i along a, 9.6 + 5.6i along b and 17 + 11i along c. Depending on the polarisation, it reflects 57% along a, 31% along b and 42% along c, a contrast of 27 points by the unrounded values.", "Between 0.5 and 5 eV, a small sphere of it in water absorbs with its most prominent peak at 0.97 eV, where its cross-section for each volume is 7.6 μm² per μm³ and ε is −1.8 + 5.3i for the polarisation that absorbs most. By 5 eV that cross-section has risen further, to 95. The sphere's plasmon needs ε₁ near −3.5 and a small ε₂.", "From 0.3 eV, the lowest energy that is looked at, to 0.75 eV the crystal is hyperbolic: ε₁ is negative for one polarisation and positive for another, and in both larger in size than ε₂. The loss matters least at 0.60 eV, where ε is 16 + 8.4i along a, −19 + 8.7i along b and 17 + 6.6i along c. Its upper end is set by the negative ε₁, and just beyond it ε is −7.0 + 7.2i along b."]}, "run_times": {"this_property": ["r²SCAN single point with independent-particle optics (8 atoms, 210 k-points, 105-point k-mesh for the optics, 143 bands, k·p interpolation between the k-points): 87 s on 4 vCPUs (Intel Xeon)."]}}